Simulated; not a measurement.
{"formula": "YSc5N6", "space_group": "C2/m", "property": "point defect", "of": {"defect": "Mg on Sc's site", "site": ["Sc", "4g", 0, 0.3337, 0]}, "method": {"name": "HSE06 supercell at one k-point, with the atoms held where r²SCAN left them after a search in PBEsol, and corrected for its size", "program": "VASP 6.6.1, with our DFT code for the band gap and the permittivities, and pydefect 0.10.1 for the correction"}, "notes": ["Charges from +1 to −1 were calculated, in a supercell of 72 atoms whose images lie 9.7 Å apart. There, at one mean-value k-point, away from Γ, VASP relaxed twelve defect structures with PBEsol, and then, with r²SCAN, the best at each charge that the defect held. A relaxation stops, often at its first step in the second functional, once it is predicted to gain under 4 meV more in the first or 8 meV in the second, and that gain is counted. One that runs out of steps may have up to 50 meV left. The size correction (after Kumagai and Oba) uses a static permittivity of 61 to 68 by axis. Of three sites it is on the one that is lowest at a charge of −1, by 0.04 and 0.06 eV in PBEsol. Its other charges were started only there, and on another site its levels may differ.", "Only the nearest neighbours are listed, so longer bonds may be left out.", "A shallow level's depth isn't the hybrid's own, since the model takes its mass and permittivity from the study in r²SCAN."], "caution": "Some of these results are doubtful; see the notes after them.", "structure": {"cell": {"a": 5.6, "b": 9.701, "c": 5.595, "beta": 109.46}, "sites": [["Y", "2a", 0, 0, 0], ["Sc", "2d", 0, 0.5, 0.5], ["Sc", "4g", 0, 0.3337, 0], ["Sc", "4h", 0, 0.1689, 0.5], ["N", "4i", 0.2582, 0, 0.7446], ["N", "8j", 0.2434, 0.3284, 0.7453]], "relaxed_in": "r²SCAN", "starting_structure": "a calculated one from the Alexandria database"}, "values": {"host_band_gap_eV": 0.95, "stable_charges": [0, -1], "transition_levels": [{"charges": "0/-1", "above_valence_band_eV": 0.0, "below_conduction_band_eV": 0.95, "kind": "shallow acceptor"}]}, "ground_state": {"method": "r²SCAN", "program": "our DFT code", "energy_above_hull_meV_per_atom": 39, "magnetic_order": "none"}, "notes_on_the_results": {"notes": ["VASP then ran HSE06 on two of the defect's structures and on the perfect cell, with the atoms held. Those are the states that were stable in r²SCAN or might become so, and the hybrid hasn't tested any other charge. The valence-band top is the perfect cell's highest level, moved by r²SCAN's step from its k-point to the true top, and the gap of 1.0 eV is HSE06's by our DFT code.", "As the Fermi level rises through the gap, the defect's charge goes from 0 to −1. (0/−1) is shallow: no deeper state of its hole was found, and a hydrogen-like model with a calculated band mass of 0.45 free-electron masses binds it by under 0.01 eV. No positive state was found to be stable in the gap.", "Counting from the valence-band top, the study from r²SCAN's energies, in the same gap, has (0/−1) shallow, under 0.01 eV from the valence-band top by a hydrogen-like model.", "At a charge of −1, it has 6 N at 2.33 Å, where Sc had 6 N at 2.28 Å.", "In HSE06 some of the charge is in a band at a charge of 0, so that state is left out.", "These further numbers aren't settled. A state at a charge of 0 isn't counted, since some of the charge is in a band. If it is counted, then by HSE06's own states, at 0 and −1, (0/−1) lies 0.24 eV inside the valence band. The energy of so spread a hole depends on the cell. At its one k-point, the perfect crystal's highest filled level lies 0.46 eV below the valence-band top, and the hole gains up to 0.15 eV by exchange with itself.", "The remaining notes are on the crystal's structure and ground state.", "In r²SCAN, a gap as narrow as this crystal's is often half the real one, or less."], "on_the_method": {"known_error": "Only two deep acceptors' levels were checked, which were 0.06 and 0.13 eV deeper than measured."}}, "run_times": {"this_property": ["Our DFT code, r²SCAN single point (12 atoms, 4×4×4 k-mesh): 7 s on 4 vCPUs (Intel Xeon 6975P-C).", "Our DFT code, HSE06 single point with band energies (12 atoms, 5×5×5 k-mesh, bands at 2 k-points): 1.9 min on 16 vCPUs (Intel Xeon).", "Our DFT code, r²SCAN single point with band energies (12 atoms, 135 k-points, bands at 4 k-points): 12 s on 4 vCPUs (Intel Xeon 6975P-C).", "Our DFT code, r²SCAN DFPT Γ-point phonons, permittivity and Born charges with their ground state (12 atoms, 180 k-points, 8×8×8 k-mesh for the density and further k-points of its own for the field's response): 1.9 min on 16 vCPUs (AMD EPYC).", "pydefect, finite-size charge corrections, 13 runs: 2 to 4 s each on 4 vCPUs (AMD EPYC), summing to 35 s.", "Its runs, timed or not, include those on the perfect crystal, and the semilocal search for the defect's structures."]}}